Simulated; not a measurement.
{"formula": "ZrTi5Co6", "space_group": "Cmmm", "property": "plasma frequency and Fermi velocity", "method": {"name": "r²SCAN", "program": "The DFT code and BoltzTraP2 26.3.1", "known_error": "In our tests on 28 metals, its plasma frequencies missed the measured ones by 13% in the median and were mostly too high, most of all in the magnets Fe and FeSn, at 1.7 and 2.6 times the measured."}, "notes": ["The sums over the Fermi surface are at 300 K, without spin–orbit coupling. The plasma frequency is Drude's, unscreened. All electrons are taken to have one mean free path λ, which isn't calculated. Correlations that make electrons heavier are left out.", "These are the figures of the magnetic order that is given, and can change much with that order.", "The remaining notes are on the crystal's structure and ground state.", "r²SCAN puts the magnetic metals Cr, Fe and Co too low in energy beside many of their compounds, so one that has been made can seem unstable, most of all where that element is among its competing phases.", "r²SCAN can give a metal moments that are too large, or that the real one lacks, and can choose the wrong order."], "caution": "Some of these results are doubtful; see the notes after them.", "structure": {"cell": {"a": 4.276, "b": 12.845, "c": 6.067}, "sites": [["Zr", "2a", 0, 0, 0], ["Ti", "2d", 0, 0, 0.5], ["Ti", "4i", 0, 0.3298, 0], ["Ti", "4j", 0, 0.3337, 0.5], ["Co", "4l", 0, 0.5, 0.2617], ["Co", "8n", 0, 0.1706, 0.2559]], "relaxed_in": "r²SCAN", "starting_structure": "a calculated one from the Alexandria database"}, "values": {"plasma_frequency_eV": 4.04, "rms_fermi_velocity_1e5_m_per_s": 3.92, "resistivity_times_mean_free_path_1e-16_ohm_m2": 12.6, "lowest_plasma_frequency_eV": 3.91, "highest_plasma_frequency_eV": 4.12, "resistivity_times_mean_free_path_along_best_axis_1e-16_ohm_m2": 12.1, "resistivity_times_mean_free_path_along_worst_axis_1e-16_ohm_m2": 13.3, "spin_polarisation_of_current_percent": 40}, "ground_state": {"method": "r²SCAN", "program": "dft", "energy_above_hull_meV_per_atom": 23, "magnetic_order": "ferromagnetic"}, "notes_on_the_results": {"notes": ["The plasma frequency is 4.12 eV along c, 4.07 along a and 3.91 along b, with a root mean square of 4.04.", "The resistivity times λ is 12.1 × 10⁻¹⁶ Ω m² along a, 12.4 along c and 13.3 along b, with a harmonic mean of 12.6.", "The mean plasma frequency is 3.38 eV for the majority spin and 2.21 eV for the minority spin, which add in squares. In these sums the two spins have 0.45 and 0.11 states per eV and atom, with root-mean-square velocities of 3.66 and 4.87 × 10⁵ m/s. With one relaxation time, the current's spin polarisation is 40%, in favour of the majority spin.", "A check of the slopes at some points suggests that the interpolation makes the plasma frequency about 4% too low."]}, "run_times": {"this_property": ["r²SCAN single point with band energies, 47 runs (12 atoms, 576 k-points, spin-polarised): from 21 s (bands at 88 k-points) to 73 s (bands at 422 k-points) on 16 vCPUs, summing to 30 min.", "BoltzTraP2, band interpolation and Boltzmann transport, 4 runs (12 atoms, 18 bands): from 9 s (88 irreducible k-points) to 22 s (1,368 irreducible k-points) on 4 vCPUs (AMD EPYC), summing to 50 s.", "BoltzTraP2, band interpolation and Boltzmann transport, 2 runs (12 atoms, 18 bands): 59 s (3,702 irreducible k-points) and 6.8 min (10,560 irreducible k-points) on 32 vCPUs.", "Together these used 12 vCPU-hours."]}}